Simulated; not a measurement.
{"formula": "Bi12RuO20", "space_group": "I23", "property": "electronic permittivity and Born charges", "method": {"name": "HSE06 perturbation theory, with the ions held, on the structure from r²SCAN", "program": "dft", "known_error": "In our tests of HSE06 on 19 crystals without moments, the electronic permittivity was typically 2% from the measured one, and at worst 35% too low."}, "notes": ["The indices and the reflectance, at normal incidence, hold well below the gap and above the vibrations, and the polarisability is by Clausius and Mossotti's relation.", "Tensors have x along a and y in the plane of a and b, and a Born tensor is that of the atom at its site's listed position, with a row for each direction of the field. An element's sites are numbered in the structure's order.", "The values leave out spin–orbit coupling.", "The remaining notes are on the crystal's structure and ground state.", "The gap in r²SCAN is typically 20 to 30% too narrow, by our tests.", "With spin–orbit coupling a gap in r²SCAN is usually too narrow, so it needn't be nearer the real one than the gap without."], "caution": "Some of these results are doubtful; see the notes after them.", "values": {"electronic_permittivity": 5.76, "refractive_index": 2.4, "principal_refractive_indices": [2.4, 2.4, 2.4], "birefringence": 0.0, "reflectance_below_the_gap": 0.169, "electronic_polarisability_Å3_per_formula_unit": 78.5, "electronic_permittivity_tensor": [[5.76, 0, 0], [0, 5.76, 0], [0, 0, 5.76]], "born_charges_e": [{"site": "Bi", "mean": 4.36, "tensor": [[4.29, -0.14, -0.05], [0.07, 3.53, 0.44], [0.14, 0.88, 5.25]]}, {"site": "Ru", "mean": 4.19}, {"site": "O1", "mean": -2.84, "tensor": [[-2.84, 0.64, 0.86], [0.86, -2.84, 0.64], [0.64, 0.86, -2.84]]}, {"site": "O2", "mean": -2.88, "tensor": [[-2.88, -0.34, -0.24], [-0.24, -2.88, -0.34], [-0.34, -0.24, -2.88]]}, {"site": "O3", "mean": -2.8, "tensor": [[-3.11, -0.98, 0.23], [-0.41, -3.68, 0.19], [0.15, 0.26, -1.61]]}]}, "structure": {"cell": {"a": 10.234}, "sites": [["Bi", "24f", 0.0166, 0.176, 0.3199], ["Ru", "2a", 0, 0, 0], ["O", "8c", 0.192, 0.192, 0.192], ["O", "8c", 0.3938, 0.3938, 0.3938], ["O", "24f", 0.0117, 0.3663, 0.7458]], "relaxed_in": "r²SCAN", "starting_structure": "a calculated one from the Materials Project"}, "ground_state": {"method": "r²SCAN", "program": "dft", "energy_above_hull_meV_per_atom": 41, "magnetic_order": "none"}, "notes_on_the_results": {"notes": ["Where the gap without exact exchange is narrow or closed, as it is here, HSE06's electronic permittivity can be far off. In our test on PbS, as HSE06 relaxed it, it was 24% too low.", "The structure's stability wasn't tested in HSE06. In r²SCAN a vibration at Γ is imaginary, at 40i cm⁻¹.", "The remaining notes are on the crystal's structure and ground state.", "The ground state's band edges weren't searched for again with spin–orbit coupling, so its gap with that may be too wide."]}, "run_times": {"this_property": ["HSE06 single point (33 atoms, 3×3×3 k-mesh): 62 s on 16 vCPUs (AMD EPYC).", "HSE06 DFPT permittivity and Born charges with their ground state (33 atoms, 3×3×3 k-mesh, further k-points of its own for the field's response): 2.6 min on 32 vCPUs (AMD EPYC).", "Together these used 1.7 vCPU-hours."]}}